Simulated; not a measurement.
{"formula": "K3Sr2NpO6", "space_group": "C2/m", "property": "magnetic ground state among collinear orders", "method": {"name": "r²SCAN+U (U = 1 eV on Np)", "program": "dft", "known_error": "Our tests don't give its error for the magnetic order of a compound of Np or Pu, and it can choose the wrong order, or give one to a crystal that really has none."}, "notes": ["The moments are spins alone, and a site's is that within a sphere whose radius is about 0.4 of its atom's shortest bond.", "A label such as O1 counts that element's sites, in the structure's order.", "The values with spin–orbit coupling rest on a further run, with no atom moved and the spins started along c. All the others leave it out. A small change in an actinide's spin doesn't show that the coupling matters little.", "The moments on neptunium are the spins alone, without the orbital moment, which opposes the spin and is usually as large or larger. The real moments on neptunium, and their order, may be quite different, or they may vanish.", "With spin–orbit coupling a gap in r²SCAN+U is usually too narrow, so it needn't be nearer the real one than the gap without."], "caution": "Some of these results are doubtful; see the notes after them.", "values": {"magnetic_order": "ferromagnetic", "kind_of_order_is_decided_in_this_method": false, "net_moment_μB_per_formula_unit": 2.0, "magnetisation_T": 0.11, "site_moments_μB": {"Np": 1.88, "O1": -0.04, "O2": -0.04}, "with_spin_orbit": {"sizes_of_spin_moments_μB": {"Np": 1.73}, "net_spin_moment_μB_per_formula_unit": 1.88}, "without_it_on_the_same_k_points": {"sizes_of_spin_moments_μB": {"Np": 1.88}, "net_spin_moment_μB_per_formula_unit": 2.0}, "list_of_orders": [{"order": "parallel spins", "energy_meV_per_magnetic_atom": 0}, {"order": "spins opposed in none of the Np–Np pairs at 6.26 Å and all at 6.52 Å", "energy_meV_per_magnetic_atom": 0.1}, {"order": "spins opposed in half of the Np–Np pairs at 6.26 Å and none at 6.52 Å", "energy_meV_per_magnetic_atom": 0.1}, {"order": "spins opposed in half of the Np–Np pairs at 6.26 Å and all at 6.52 Å", "energy_meV_per_magnetic_atom": 0.2}, {"order": "spins opposed in all of the Np–Np pairs at 6.26 Å and none at 6.52 Å", "energy_meV_per_magnetic_atom": 0.4}]}, "structure": {"cell": {"a": 6.287, "b": 10.838, "c": 6.517, "beta": 108.7}, "sites": [["K", "2a", 0, 0, 0], ["K", "4g", 0, 0.333, 0], ["Sr", "4h", 0, 0.1669, 0.5], ["Np", "2d", 0, 0.5, 0.5], ["O", "4i", 0.2734, 0, 0.6907], ["O", "8j", 0.2119, 0.3548, 0.6943]], "relaxed_in": "r²SCAN+U (U = 1 eV on Np)", "starting_structure": "a calculated one from the Alexandria database"}, "ground_state": {"method": "r²SCAN+U", "program": "dft", "energy_above_hull_meV_per_atom": 0}, "notes_on_the_results": {"notes": ["By their coarse meshes of k-points, the list's energies can be several meV off.", "The lowest orders that were compared lie within 1 meV per magnetic atom of each other, so in this method the crystal would order only below about 10 K, if at all, unless other pairs of spins couple more strongly.", "The magnetic order is undecided, since the lowest states are too close to rank with confidence. One of them has opposed spins and no net moment, and the values are for another.", "This is the lowest state found from seven collinear starts. The list's distances and energies, per Np, are from rougher runs with fewer k-points, on the structure relaxed from parallel spins. With the full k-points, and relaxed only where that promised a gain, the best other state lies 0.1 meV per Np higher. The gap depends on the order: in r²SCAN+U and on the same k-points, another state, with opposed spins and no net moment, has a gap that is 0.08 eV wider. The list leaves out further states, from +0.4 up.", "The electrons with a U may settle in several states, and this is the lowest that a search found in this cell."]}}